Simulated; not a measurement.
{"formula": "CdGeP2", "space_group": "I-42d", "property": "core-level shift in X-ray photoemission", "of": {"line": "P 2p", "reference": "CoP, in space group 62"}, "method": {"name": "r²SCAN without spin–orbit coupling, with a core electron taken out of one atom in a supercell of 64 atoms, and the valence electrons relaxed (ΔSCF). Our own script subtracts the reference crystal's result", "program": "VASP 6.6.1, with our DFT code and pydefect 0.10.1 for a charged supercell's images", "known_error": "In our tests on 31 lines of mostly covalent crystals with a gap and no oxygen or halogen, it missed the measured shifts by 0.3 eV on average, usually too high, and by about 0.9 in diamond, AlN and ZnS, while in ionic oxides most shifts were about 1 eV too high."}, "notes": ["The hole leaves the supercell charged. The screening part includes a correction of +0.17 eV for its periodic images, with the electrons' permittivity of 10.8 to 10.9 that our DFT code gives in r²SCAN.", "Counted from the valence band's top, as the known error's measurements of such crystals are too, a shift tells as much of that top as of the atom's charge. Counted from the Fermi level, as most spectra are, the line would lie higher by up to that top's real distance from the conduction band. The top is r²SCAN's, whose error differs between kinds of state, so a small shift between two crystals with unlike tops may be the functional's.", "A positive shift is a higher binding energy than the reference's. The initial-state part is from the level's depth in the ground state, and the screening part is positive where the hole is screened less well than in the reference. Satellites, vibrations and surfaces are left out.", "The level's depth is from the crystal's own cell, and the screening part from two runs of the supercell with the same settings, with the hole and without. There the hole's atom is a species of its own, and the others may have softer PAW files.", "The reference was calculated at its measured structure.", "The remaining notes are on the crystal's structure and ground state.", "The gap in r²SCAN is typically 20 to 30% too narrow, by our tests."], "values": {"binding_energy_from_the_valence_band_top_eV": 128.08, "binding_energy_shift_eV": -1.42, "initial_state_part_eV": -1.75, "screening_part_eV": 0.33, "counted_from": "the valence band's top", "reference_counted_from": "the Fermi level"}, "structure": {"cell": {"a": 5.76, "c": 10.828}, "sites": [["Cd", "4a", 0, 0, 0], ["Ge", "4b", 0, 0, 0.5], ["P", "8d", 0.2834, 0.25, 0.125]], "relaxed_in": "r²SCAN", "starting_structure": "a measured one from the Crystallography Open Database"}, "ground_state": {"method": "r²SCAN", "program": "our DFT code", "energy_above_hull_meV_per_atom": 0, "magnetic_order": "none"}, "run_times": {"this_property": ["Our DFT code, r²SCAN DFPT permittivity and Born charges with their ground state (8 atoms, 5×5×5 k-mesh, 8×8×8 non-uniform k-mesh for the field's response in a reduced basis): 91 s on 16 vCPUs (AMD EPYC).", "pydefect, image-charge correction: 4 s on 4 vCPUs (AMD EPYC).", "Its runs, timed or not, include those on its reference."]}}